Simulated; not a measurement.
{"formula": "AgZnF3", "space_group": "Cmcm", "property": "effective masses", "method": {"name": "r²SCAN without spin–orbit coupling or phonons, as the bare bands' conductivity masses, averaged over each edge's carriers at 300 K", "program": "The DFT code and BoltzTraP2 26.3.1"}, "notes": ["A carrier's mass is the harmonic mean over directions.", "The distance to the next band is the least at one k-point, among the states within 0.1 eV of the edge.", "Values are capped at 50 mₑ. A heavier mass is only rough, and the interpolation's noise can make it far too light.", "Coordinates of k are in the reciprocal axes of the conventional cell.", "The remaining notes are on the crystal's structure and ground state.", "r²SCAN puts Cu's and Ag's filled d levels too high, so such a compound's gap is typically 1 to 2 eV too narrow, and can close."], "caution": "Some of these results are doubtful; see the notes after them.", "structure": {"cell": {"a": 3.966, "b": 16.81, "c": 3.972}, "sites": [["Ag", "4c", 0, 0.1733, 0.25], ["Zn", "4c", 0, 0.4267, 0.25], ["F", "4c", 0, 0.3088, 0.25], ["F", "4c", 0, 0.5532, 0.25], ["F", "4c", 0, 0.9199, 0.25]], "relaxed_in": "r²SCAN", "starting_structure": "a calculated one from the Alexandria database"}, "values": {"electron_mass_mₑ": 0.49, "electron_masses_by_direction_mₑ": {"along b": 0.47, "along c": 0.48, "along a": 0.52}, "electron_density_of_states_mass_mₑ": 0.48, "effective_density_of_conduction_states_at_300_K_per_cm3": 8.4e+18, "conduction_bottom_at": "Γ", "distance_to_the_next_conduction_band_eV": 2.51, "hole_mass_mₑ": 9.7, "hole_masses_by_direction_mₑ": {"along a": 4.9, "along c": 10, "along b": "over 50"}, "hole_density_of_states_mass_mₑ": 13, "effective_density_of_valence_states_at_300_K_per_cm3": 1.2e+21, "valence_top_at": "zone-boundary point k = (0.5, 0.5, 0)", "distance_to_the_next_valence_band_eV": 0.0}, "ground_state": {"method": "r²SCAN", "program": "dft", "energy_above_hull_meV_per_atom": 55, "magnetic_order": "none"}, "notes_on_the_results": {"notes": ["Holes, whose edge lies at the zone-boundary point k = (0.5, 0.5, 0): 4.86 mₑ along a, 10.2 along c and 170 along b, with a harmonic mean of 9.69. Their density-of-states mass, with all bands and valleys, is 12.9 mₑ. At the edge's own wavevector, the next band lies 0.04 eV lower. Among the states within 0.1 eV of the edge, that vertical distance falls to zero.", "The gap of these bands, 2.00 eV, is well under HSE06's with spin–orbit coupling, 3.43, so their edges may be other states than the real ones, or have other shapes.", "The remaining notes are on the crystal's structure and ground state.", "The crystal lies 55 meV per atom above another structure of this formula, one built by analogy in space group R-3c."], "on_the_method": {"known_error": "We have no test on bands as narrow as its holes', whose masses depend strongly on the functional, and whose real carriers often hop as small polarons."}}, "run_times": {"this_property": ["r²SCAN single point with band energies, 3 runs (10 atoms, 72 k-points): from 10 s (bands at 1 k-point) to 21 s (bands at 81 k-points) on 4 vCPUs (Intel Xeon), summing to 47 s.", "r²SCAN single point with band energies, 3 runs (10 atoms, 72 k-points): from 9 s to 12 s (both of those: bands at 320 k-points) on 16 vCPUs (Intel Xeon), summing to 33 s.", "BoltzTraP2, band interpolation and Boltzmann transport (10 atoms, 7 bands, 342 irreducible k-points): 9 s on 4 vCPUs (AMD EPYC).", "Together these used 13 vCPU-minutes."]}}